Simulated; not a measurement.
{"formula": "Pr2Te4O11", "space_group": "C2/c", "property": "the gap in a hybrid that is tuned to an exact condition in this crystal", "method": {"name": "an optimally tuned hybrid, starting from the crystal as relaxed in r²SCAN", "program": "Our DFT code; Quantum ESPRESSO 7.5 and the patched development version 8.0dev_s227 for the tuning; Wannier90 4.0.3", "run_in": "an optimally tuned hybrid", "in_general": "It is a PBE-based variant of Wing et al.'s hybrid (arXiv:2012.03278). Exact exchange has a share 1/ε∞ at long range. At short range it is tuned until removing an electron from a valence Wannier function costs its level's depth. Elements beyond Ni bring spin–orbit coupling. On 16 simple solids' measured cells, ours missed measured gaps by 0.13 eV on average, 0.4 at worst, allowing for omitted zero-point motion. Quantum ESPRESSO gives the energies, Wannier90 the function, pydefect the images' term and our DFT code the bands. Our own scripts find the share and the function's level and spread, and take spin–orbit coupling and off-mesh edges from a simpler hybrid.", "caveats": ["With r²SCAN's permittivity in place of a hybrid's, this version's gaps lay 0.1 eV under the published method's on average in 16 solids, and 0.3 eV under at most.", "Our PAW files hold the 4f electrons of Pr in the core, as those of a trivalent ion, so its 4f moments and levels are left out unless a method treats that shell by name."]}, "notes": ["The crystal as relaxed in r²SCAN was calculated, with no atom moved, in a hybrid based on PBE whose share of exact exchange changes smoothly with the distance between electrons, from one value to another, and is half-way at 1.3 Å. That distance, set by a range parameter of 0.2 per bohr, is held fixed. Quantum ESPRESSO and Wannier90 tuned the share, and our DFT code gave the bands.", "The share at short range was tuned on a Wannier function of the topmost isolated valence bands (33 per formula unit), the one whose mean level was highest in a first trial. Its centre is at O, and its spread is 1.00 Å².", "The 4f electrons of Pr are held in the core, so this is the gap between the other bands, and any 4f level inside it is missed. The hybrid's stated error wasn't measured on such crystals.", "Our DFT code can't include spin–orbit coupling with that core, and with Te present the coupling may narrow the gap, by anything from next to nothing to some tenths of an eV or more."], "structure": {"cell": {"a": 12.756, "b": 5.283, "c": 16.475, "beta": 105.44}, "sites": [["Pr", "8f", 0.1178, 0.2449, 0.0375], ["Te", "8f", 0.1184, 0.2261, 0.7011], ["Te", "8f", 0.1319, 0.2205, 0.3727], ["O", "4e", 0, 0.6522, 0.25], ["O", "8f", 0.0255, 0.0953, 0.6008], ["O", "8f", 0.0734, 0.3765, 0.4531], ["O", "8f", 0.1456, 0.45, 0.1716], ["O", "8f", 0.2073, 0.0389, 0.9421], ["O", "8f", 0.2515, 0.4312, 0.3727]], "relaxed_in": "r²SCAN", "starting_structure": "a measured one from the Crystallography Open Database"}, "values": {"band_gap_by_the_optimally_tuned_hybrid_in_eV": 5.28, "excess_of_the_least_direct_gap_over_the_band_gap_by_the_optimally_tuned_hybrid_in_eV": 0.18, "tuned_share_of_exact_exchange_at_short_range_in_%": 23.7, "spread_of_the_Wannier_function_that_it's_tuned_on_in_Å²": 1.0}, "notes_on_the_results": {"notes": ["At long range the share is 23.5%, the inverse of the electronic permittivity, which by perturbation theory in r²SCAN is 4.26, the mean of the principal values 3.75, 4.18 and 4.85.", "In exact theory, taking an electron out of the highest filled level costs just that level's depth. A solid's bands are too spread out to show whether a hybrid obeys this, so it is asked of the function. In a cell of 102 atoms, with 0.38 eV added for the hole's periodic images, taking the electron out cost 0.03 eV more than the depth at a share of 23%, and 0.24 eV less than the depth at a share of 29%. A straight line through those gives the tuned share, 23.7%. An error of a tenth in the images' term would move that by 0.8 points.", "Band gap in the tuned hybrid, without spin–orbit coupling: 5.28 eV, indirect, from Γ to a point near k = (0, 0.57, 0). The least direct gap is 5.46 eV, at a point near k = (1, 0.34, 0). Here k is in the reciprocal axes of the conventional cell."]}, "run_times": {"this_calculation": ["Our DFT code, r²SCAN DFPT permittivity and Born charges with their ground state (34 atoms, 25 k-points, 160-point k-mesh for the field's response in a reduced basis): 22 min on 16 vCPUs (Intel Xeon).", "pydefect, image-charge correction: 2 s on 4 vCPUs (AMD EPYC).", "Our DFT code, PBE-based global hybrid single point with band energies (34 atoms, 15 k-points, bands at 10 k-points): 5.0 min on 16 vCPUs (AMD EPYC).", "Our DFT code, range-separated hybrid single point (34 atoms, 15 k-points): 84 s on 16 vCPUs (AMD EPYC)."]}}